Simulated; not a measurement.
{"formula": "LaRu4Sb12", "space_group": "Im-3", "property": "the elastic constants, and the bulk, shear and Young's moduli", "method": {"name": "small strains, starting from the crystal as relaxed in BEEF-vdW", "program": "VASP 6.6.1", "run_in": "BEEF-vdW", "as_run": ["VASP strained the relaxed crystal, in BEEF-vdW."], "in_general": "The cell is strained slightly along each independent direction, its atoms are relaxed, and the elastic constants are read from the stresses, in the ground state's own method and magnetic order. The moduli are Hill's means for a dense polycrystal at 0 K. They say how a perfect crystal gives at first, and nothing of when it yields or breaks. Our DFT code, VASP or ABINIT gives the forces and stresses, and our own scripts fit the constants to them. Outside our DFT code they also relax the atoms, and they correct VASP's stress for its cutoff."}, "notes": ["VASP strained the relaxed crystal, in BEEF-vdW."], "structure": {"cell": {"a": 9.452}, "sites": [["La", "2a", 0, 0, 0], ["Ru", "8c", 0.25, 0.25, 0.25], ["Sb", "24g", 0, 0.1581, 0.3403]], "relaxed_in": "BEEF-vdW", "starting_structure": "a calculated one from the Materials Project"}, "values": {"bulk_modulus_in_GPa": 87, "shear_modulus_in_GPa": 47, "Young's_modulus_in_GPa": 119}, "notes_on_the_results": {"notes": ["Elastic constants in GPa (atoms relaxed under strains of about 2%): C₁₁ = 175, C₁₂ = 42.6, C₄₄ = 37.0.", "A polycrystal, by Hill's mean: bulk modulus 86.7 GPa, shear modulus 46.8 GPa, Young's modulus 119 GPa, Poisson's ratio 0.27."]}, "run_times": {"this_calculation": ["The learned potential PET-OMat, finite-difference Hessian to precondition DFT's relaxation, 2 runs (17 atoms): 11 to 12 s each on 4 vCPUs (AMD EPYC).", "VASP, BEEF-vdW relaxation in a fixed cell for the elastic constants, 2 runs (17 atoms, 7×7×7 k-mesh): 56 min (4 steps) and 97 min (7 steps) on 32 vCPUs (AMD EPYC).", "Together these used 82 vCPU-hours."]}}